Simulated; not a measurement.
{"material": "amorphous Hf₀.₇B₀.₃O₁.₈₅ on monolayer MoS₂", "family": "amorphous insulators on monolayer channels", "design": {"channel": "MoS2", "host": "Hf", "guest": "B", "share": 0.3, "nitrogen": 0}, "what": "one cell of amorphous Hf₀.₇B₀.₃O₁.₈₅", "formula": "Hf28B12O74", "method": "Quenched from the melt with the learned potential PET-MAD, which also gave the vibrations, and relaxed with its cell in r²SCAN (our DFT code). The gap with vibrations is from one snapshot, so its difference from the gap at rest is noisy. A gap is at Γ. It passes over one filled level for every 20 anions, and up to as many empty ones that are spread over fewer than ten atoms. The optical permittivity is from r²SCAN in VASP.", "check_against_measurements": {"summary": "This method failed its check, against 20 barriers for holes by photoemission on MoS₂ and WS₂ of one or more layers. A change of insulator was 1.31 eV off (root mean square), where 0.5 was allowed and predicting no change gives 1.28. The values were 1.0 eV off, and the worst, one each of TiO₂ and ZnO, 2.5 eV. Three changes of channel on silica were 0.95 eV off, against 0.57. Six conduction edges by internal photoemission were from 0.4 eV too low to 1.4 eV too high. These figures are from before hydrogen was tethered to the anions in the melt. The channel's gap, which the barrier for electrons subtracts, is unchecked, as are the density, the permittivity and the bonds.", "properties": {}}, "caveats": ["By our own rule, a cell is partly crystallised if its cations' strongest Bragg peak is over half a perfect crystal's. Glassy ones have 0.15 to 0.4 of it, and some lie between.", "The hybrid's gaps of these glasses can miss those of real films by about 2 eV either way. Silica's is 9.9 eV against a measured 8.9 (Afanas'ev and Stesmans, 2000)."], "quench_ps": 13.8, "partly_crystallised": false, "density_g_cm3": 7.009, "optical_permittivity_zz": 3.491, "gap_ev": {"r2scan": 4.883, "hse06": 6.037, "dielectric_dependent_pbe0": 7.171, "dielectric_dependent_pbe0_with_vibrations": 6.9}, "cations": {"B": {"anions_around": 3.083, "median_bond_angstrom": 1.375}, "Hf": {"anions_around": 6.25, "median_bond_angstrom": 2.11}}, "largest_force_left_ev_angstrom": 0.027, "structure_from_learned_potential": {"lattice_angstrom": [[11.435, 0.0, 0.0], [0.0, 11.435, 0.0], [0.0, 0.0, 11.435]], "sites_fractional": [["O", 0.7929, 0.661, 0.6426], ["O", 0.9791, 0.9108, 0.2167], ["O", 0.8491, 0.5322, 0.3813], ["Hf", 0.6445, 0.8542, 0.3063], ["B", 0.4782, 0.0511, 0.4608], ["O", 0.1402, 0.4379, 0.6006], ["O", 0.7087, 0.6109, 0.86], ["Hf", 0.754, 0.6652, 0.4652], ["Hf", 0.1705, 0.8678, 0.1184], ["O", 0.2999, 0.1655, 0.1226], ["B", 0.9387, 0.5106, 0.2955], ["O", 0.2696, 0.7075, 0.105], ["O", 0.8594, 0.7204, 0.9726], ["B", 0.5812, 0.2126, 0.5607], ["Hf", 0.2243, 0.9568, 0.4239], ["B", 0.2281, 0.1699, 0.2351], ["Hf", 0.5738, 0.1535, 0.8229], ["O", 0.6711, 0.863, 0.8896], ["Hf", 0.2509, 0.8735, 0.7364], ["O", 0.6287, 0.7937, 0.4898], ["O", 0.336, 0.4511, 0.54], ["O", 0.1887, 0.9831, 0.618], ["Hf", 0.2599, 0.1095, 0.9545], ["Hf", 0.9063, 0.117, 0.8716], ["O", 0.1431, 0.1981, 0.8603], ["O", 0.3429, 0.9294, 0.0966], ["O", 0.67, 0.5098, 0.531], ["B", 0.5883, 0.5868, 0.2572], ["O", 0.5491, 0.016, 0.7356], ["Hf", 0.9695, 0.3536, 0.6415], ["O", 0.7549, 0.9796, 0.366], ["O", 0.7127, 0.6128, 0.0608], ["O", 0.4864, 0.7444, 0.9755], ["O", 0.7471, 0.8405, 0.1546], ["O", 0.8897, 0.9656, 0.9863], ["Hf", 0.032, 0.25, 0.3695], ["Hf", 0.929, 0.9344, 0.4003], ["O", 0.9672, 0.5498, 0.6449], ["O", 0.5393, 0.4723, 0.8003], ["O", 0.6548, 0.2368, 0.4669], ["O", 0.2227, 0.2852, 0.2964], ["O", 0.0405, 0.7721, 0.0551], ["O", 0.1265, 0.018, 0.0323], ["Hf", 0.8981, 0.7505, 0.1579], ["O", 0.4175, 0.2272, 0.883], ["O", 0.5996, 0.4783, 0.3042], ["O", 0.556, 0.9207, 0.1608], ["O", 0.9977, 0.9837, 0.7855], ["O", 0.9536, 0.1976, 0.0119], ["O", 0.5593, 0.1765, 0.1864], ["Hf", 0.3797, 0.3902, 0.8292], ["Hf", 0.1248, 0.5721, 0.7364], ["O", 0.4441, 0.6235, 0.5667], ["O", 0.3839, 0.5208, 0.9614], ["Hf", 0.7104, 0.1368, 0.2948], ["O", 0.4648, 0.7954, 0.3244], ["O", 0.9358, 0.1947, 0.7158], ["O", 0.0626, 0.3856, 0.7998], ["O", 0.1054, 0.1462, 0.2239], ["B", 0.1392, 0.3193, 0.8617], ["Hf", 0.7403, 0.3892, 0.4185], ["O", 0.727, 0.3109, 0.2609], ["B", 0.7656, 0.6501, 0.962], ["O", 0.2048, 0.8675, 0.2817], ["O", 0.4868, 0.1418, 0.535], ["O", 0.6582, 0.6704, 0.3047], ["O", 0.5945, 0.2535, 0.6712], ["O", 0.0734, 0.2319, 0.5429], ["O", 0.9011, 0.1431, 0.3096], ["O", 0.1573, 0.7257, 0.6453], ["O", 0.269, 0.7871, 0.4903], ["O", 0.534, 0.0329, 0.9683], ["Hf", 0.9864, 0.8334, 0.8895], ["Hf", 0.699, 0.966, 0.0249], ["Hf", 0.4338, 0.054, 0.1925], ["Hf", 0.0305, 0.0711, 0.6199], ["O", 0.8859, 0.323, 0.4833], ["O", 0.9602, 0.7129, 0.7617], ["B", 0.3659, 0.5458, 0.6074], ["Hf", 0.2292, 0.5471, 0.0324], ["O", 0.5408, 0.0371, 0.3567], ["B", 0.2766, 0.3764, 0.2322], ["O", 0.4159, 0.8194, 0.7023], ["B", 0.2517, 0.3938, 0.6087], ["O", 0.1232, 0.5871, 0.9051], ["O", 0.311, 0.552, 0.7189], ["O", 0.2247, 0.375, 0.929], ["B", 0.9047, 0.6446, 0.6843], ["Hf", 0.5592, 0.3527, 0.1818], ["O", 0.4003, 0.9645, 0.4889], ["Hf", 0.5604, 0.5682, 0.9714], ["O", 0.2982, 0.0849, 0.31], ["O", 0.7729, 0.0842, 0.1418], ["O", 0.8478, 0.7746, 0.3652], ["O", 0.0675, 0.8193, 0.474], ["O", 0.8089, 0.397, 0.7189], ["O", 0.7335, 0.1181, 0.8897], ["O", 0.1583, 0.8215, 0.8694], ["Hf", 0.9604, 0.0795, 0.137], ["O", 0.5118, 0.6078, 0.1655], ["O", 0.9538, 0.5958, 0.215], ["O", 0.2904, 0.3207, 0.6936], ["Hf", 0.4521, 0.7863, 0.5148], ["Hf", 0.6887, 0.5072, 0.7095], ["B", 0.1559, 0.7685, 0.5321], ["O", 0.3273, 0.984, 0.8532], ["O", 0.5855, 0.4038, 0.0254], ["O", 0.2103, 0.4579, 0.1785], ["Hf", 0.5064, 0.8924, 0.851], ["O", 0.3942, 0.3705, 0.2196], ["O", 0.8972, 0.9881, 0.5595], ["O", 0.0744, 0.0472, 0.4291], ["O", 0.9962, 0.407, 0.3004], ["Hf", 0.4294, 0.7722, 0.1417]]}, "structure_after_r2scan": {"lattice_angstrom": [[11.443, 0.169, 0.249], [0.169, 11.77, -0.036], [0.249, -0.036, 11.11]], "sites_fractional": [["O", 0.7985, 0.6511, 0.6301], ["O", 0.9833, 0.908, 0.2238], ["O", 0.8386, 0.5303, 0.3592], ["Hf", 0.6484, 0.8585, 0.3096], ["B", 0.4843, 0.0481, 0.4666], ["O", 0.1468, 0.4236, 0.5956], ["O", 0.7139, 0.6135, 0.8593], ["Hf", 0.7461, 0.6585, 0.4572], ["Hf", 0.1675, 0.8706, 0.1246], ["O", 0.3012, 0.1635, 0.1179], ["B", 0.935, 0.5106, 0.2754], ["O", 0.2667, 0.7122, 0.1091], ["O", 0.8616, 0.7169, 0.9726], ["B", 0.5814, 0.2108, 0.5661], ["Hf", 0.2321, 0.9709, 0.4262], ["B", 0.2304, 0.1696, 0.2347], ["Hf", 0.5687, 0.1488, 0.83], ["O", 0.6665, 0.868, 0.8912], ["Hf", 0.2539, 0.876, 0.7235], ["O", 0.6263, 0.792, 0.4934], ["O", 0.3421, 0.4448, 0.5233], ["O", 0.1864, 0.9981, 0.6213], ["Hf", 0.2584, 0.1066, 0.9526], ["Hf", 0.8998, 0.1151, 0.8774], ["O", 0.1511, 0.211, 0.8722], ["O", 0.3407, 0.927, 0.0973], ["O", 0.6663, 0.5093, 0.5293], ["B", 0.584, 0.5886, 0.2539], ["O", 0.5508, 0.0141, 0.7419], ["Hf", 0.9735, 0.3511, 0.645], ["O", 0.7638, 0.9749, 0.368], ["O", 0.7101, 0.6131, 0.0646], ["O", 0.4872, 0.7444, 0.9743], ["O", 0.7516, 0.8411, 0.1544], ["O", 0.8872, 0.9634, 0.9862], ["Hf", 0.0264, 0.2624, 0.3578], ["Hf", 0.9315, 0.9093, 0.4163], ["O", 0.9744, 0.554, 0.6673], ["O", 0.544, 0.4784, 0.7983], ["O", 0.66, 0.2385, 0.4729], ["O", 0.2163, 0.2864, 0.2894], ["O", 0.0426, 0.7806, 0.0507], ["O", 0.1265, 0.0177, 0.0354], ["Hf", 0.9022, 0.751, 0.1573], ["O", 0.414, 0.2303, 0.8873], ["O", 0.6027, 0.4807, 0.2953], ["O", 0.5571, 0.9146, 0.1591], ["O", 0.9974, 0.9907, 0.7858], ["O", 0.9504, 0.189, 0.0197], ["O", 0.5616, 0.1757, 0.1895], ["Hf", 0.3873, 0.391, 0.827], ["Hf", 0.1364, 0.557, 0.7397], ["O", 0.4301, 0.6239, 0.542], ["O", 0.383, 0.5267, 0.9613], ["Hf", 0.7126, 0.134, 0.3036], ["O", 0.4602, 0.803, 0.3277], ["O", 0.937, 0.1986, 0.7221], ["O", 0.0608, 0.3869, 0.8058], ["O", 0.109, 0.1405, 0.2317], ["B", 0.1424, 0.3274, 0.8668], ["Hf", 0.7399, 0.3898, 0.4131], ["O", 0.7232, 0.3049, 0.259], ["B", 0.7673, 0.6505, 0.9646], ["O", 0.2091, 0.8703, 0.2921], ["O", 0.492, 0.1403, 0.5384], ["O", 0.6461, 0.6726, 0.3034], ["O", 0.5888, 0.2494, 0.6806], ["O", 0.065, 0.2251, 0.5306], ["O", 0.8985, 0.158, 0.3089], ["O", 0.161, 0.7067, 0.6503], ["O", 0.2594, 0.8114, 0.5138], ["O", 0.5197, 0.038, 0.9835], ["Hf", 0.9848, 0.836, 0.8822], ["Hf", 0.6989, 0.9647, 0.0271], ["Hf", 0.4435, 0.055, 0.1776], ["Hf", 0.0213, 0.0701, 0.6166], ["O", 0.8907, 0.3428, 0.4811], ["O", 0.9407, 0.743, 0.7431], ["B", 0.3675, 0.5387, 0.5896], ["Hf", 0.2278, 0.5574, 0.0371], ["O", 0.5495, 0.0311, 0.3583], ["B", 0.2781, 0.3757, 0.2326], ["O", 0.4234, 0.815, 0.7052], ["B", 0.2622, 0.3864, 0.5994], ["O", 0.1228, 0.5988, 0.907], ["O", 0.3207, 0.5403, 0.7102], ["O", 0.2263, 0.3918, 0.9217], ["B", 0.9075, 0.6528, 0.682], ["Hf", 0.562, 0.3489, 0.182], ["O", 0.4063, 0.9667, 0.4995], ["Hf", 0.5592, 0.5704, 0.973], ["O", 0.3053, 0.0914, 0.3107], ["O", 0.7736, 0.0753, 0.1481], ["O", 0.8425, 0.7651, 0.3578], ["O", 0.0515, 0.7873, 0.4858], ["O", 0.8103, 0.3954, 0.718], ["O", 0.7262, 0.1144, 0.8992], ["O", 0.1571, 0.83, 0.8579], ["Hf", 0.9617, 0.0751, 0.1461], ["O", 0.5032, 0.611, 0.167], ["O", 0.9649, 0.5977, 0.2026], ["O", 0.3061, 0.3203, 0.6871], ["Hf", 0.4502, 0.7855, 0.5136], ["Hf", 0.6964, 0.5108, 0.7101], ["B", 0.1488, 0.7615, 0.5424], ["O", 0.3267, 0.9822, 0.8449], ["O", 0.5852, 0.4072, 0.0236], ["O", 0.2181, 0.4625, 0.1827], ["Hf", 0.5003, 0.8921, 0.854], ["O", 0.3958, 0.365, 0.2256], ["O", 0.8888, 0.9821, 0.5704], ["O", 0.066, 0.0217, 0.4326], ["O", 0.987, 0.4058, 0.2731], ["Hf", 0.4252, 0.7753, 0.1465]]}, "run_times": ["r²SCAN and HSE06 on the channel in our DFT code, 2 runs (3 to 12 atoms): 8 to 30 s each on 16 vCPUs (AMD EPYC, Intel Xeon).", "melt, quench and vibrations of the glass with PET-MAD, 6 runs (114 atoms): 2,538 to 2,713 s each on 4 vCPUs (AMD EPYC).", "r²SCAN relaxation of the glass in our DFT code, 6 runs (114 atoms): 170 to 969 s each on 16 vCPUs (AMD EPYC, Intel Xeon).", "levels of the glass in our DFT code, once with HSE06 and twice with dielectric-dependent PBE0, 6 runs (114 atoms): 505 to 909 s each on 16 vCPUs (AMD EPYC, Intel Xeon).", "melt and quench of the film with PET-MAD, 16 runs (126 atoms): 1,660 to 2,568 s each on 4 vCPUs (AMD EPYC).", "relaxation of the sheet on the film with PET-MAD and D3, 16 runs (162 atoms): 400 to 730 s each on 4 vCPUs (AMD EPYC).", "r²SCAN+rVV10 relaxation of the stack in our DFT code, 16 runs (162 atoms): 93 to 201 s each on 16 vCPUs (AMD EPYC, Intel Xeon)."]}